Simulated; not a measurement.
{"formula": "BaCo2V2O8", "space_group": "R-3", "property": "refractive index and optical absorption", "method": {"name": "r²SCAN+U by independent particles, moved to HSE06's gap, without excitons, local fields, phonons or spin–orbit coupling", "program": "dft", "known_error": "We have no test on magnets, and in our tests on 54 other crystals with direct gaps over 1.2 eV, it missed the refractive index measured below the gap by 3% on average."}, "notes": ["In a magnet one shift for all transitions is crude, and those within an ion's own shell, which colour many such crystals, are missing.", "The onsets share the error of HSE06's gap. In our tests on 44 magnetic insulators of 3d metals, HSE06 missed the measured gap, mostly an edge of absorption, by 0.7 eV on average, and was usually too wide.", "Coordinates of k are in the reciprocal axes of the conventional cell.", "The remaining notes are on the crystal's structure and ground state.", "In our tests on oxides, the gap in r²SCAN with a U missed measured ones by 0.5 eV on average, and was about as often too wide as too narrow.", "r²SCAN+U can choose the wrong magnetic order, or give one to a crystal that really has none."], "caution": "The crystal's structure or ground state is in some doubt; see the notes after the results.", "structure": {"cell": {"a": 5.077, "c": 22.474}, "sites": [["Ba", "3a", 0, 0, 0], ["Co", "6c", 0, 0, 0.1714], ["V", "6c", 0, 0, 0.4238], ["O", "6c", 0, 0, 0.35], ["O", "18f", 0.014, 0.3323, 0.1135]], "relaxed_in": "r²SCAN+U (U = 2.3 eV on Co and 1 eV on V)", "starting_structure": "a calculated one from the Open Quantum Materials Database"}, "values": {"refractive_index_at_long_wavelengths": 2.11, "electronic_permittivity": 4.44, "refractive_index_at_589_nm": 2.18, "birefringence_at_long_wavelengths": 0.011, "birefringence_at_589_nm": 0.001, "abbe_number": 20, "onset_of_direct_absorption_at_1_per_μm_eV": 3.67, "onset_above_band_gap_eV": 0.1, "onset_of_direct_absorption_at_10_per_μm_eV": 4.06, "direct_absorption_at_589_nm_per_μm": 0, "efficiency_of_an_ideal_solar_cell_0.5_μm_thick_by_direct_absorption_percent": 0.6}, "ground_state": {"method": "r²SCAN+U", "program": "dft", "energy_above_hull_meV_per_atom": 8, "magnetic_order": "antiferromagnetic"}, "notes_on_the_results": {"notes": ["Every transition is moved up by 0.92 eV, which makes the least direct gap 3.67 eV, as in HSE06. The band gap in HSE06 is 3.57 eV, and without phonons nothing is absorbed between the two.", "The transition across r²SCAN+U's least direct gap, at a point near k = (0.59, −0.2, 0.27), is weak: its Kane energy 2|p|²/m is 0.06 eV, as a mean over polarisations (0.09 across c and 0.01 along c). No transition at that point up to 3.0 eV higher has a mean Kane energy of 1 eV.", "The polarisations' onsets lie close together: their spread, from where one reaches 1 per μm to where all do, is 0.03 eV.", "Up to 11 eV, the mean ε₂, smoothed, has 5 peaks, of which the lowest in energy and the most prominent are 3.6 at 5.0 eV, 4.2 at 5.4 eV, 5.1 at 7.0 eV and 5.9 at 8.5 eV.", "The remaining notes are on the crystal's structure and ground state.", "The crystal lies 8 meV per atom above another structure of this formula, a measured one (COD 1560796) in space group I4_1/acd."]}, "run_times": {"this_property": ["HSE06 single point with band energies (13 atoms, 49 k-points, bands at 6 k-points, spin-polarised): 53 s on 16 vCPUs (AMD EPYC).", "r²SCAN+U single point with independent-particle optics, 2 runs (13 atoms, 256 k-points, spin-polarised): 42 s (1 k-point for the optics, 46 empty bands) and 9.8 min (63 empty bands) on 16 vCPUs (AMD EPYC).", "Together these used 3.0 vCPU-hours."]}}